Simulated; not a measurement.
{"film": "amorphous In–Ga–Zn oxide (In:Ga:Zn = 3:1:1)", "defect": "one H in an oxygen vacancy", "series": "Single H atoms in oxygen vacancies in amorphous In–Ga–Zn oxide (In:Ga:Zn = 3:1:1), from site to site", "method": "Plane-wave PAW DFT in our DFT code, at the one k-point (¼, ¼, ¼) and at the film's own fixed lattice. r²SCAN found the structures, with the middle of a smooth cutoff at 330 eV in the searches and then at 540 eV. HSE06, DD-PBE0 and HISS are single points at those structures, at 510 eV. DD-PBE0 has 1/ε∞ = 0.26 of exact exchange, by the film's calculated ε∞, and HISS is a double range-separated hybrid. An even number of electrons was relaxed without spin, and then tested for a lower magnetic state in r²SCAN, but in the hybrids only at saddles with a narrow gap. \"HSE06, relaxed\" is no single point, but has each structure converged again in HSE06. At each charge DFT relaxed starting structures about the site, and for a full shell that stayed there a learned potential proposed more. The lowest form at the site was taken, which needn't be the lowest in the cell. Where hops were searched, it then settled, step by step, into any lower minimum that it reaches with its electrons kept, either over less than 0.2 eV or, if that minimum is no hop away, by a way no higher than its lowest hop. Values are for the settled form unless they say otherwise. Only forms with the H on metal were searched, and a hydroxyl beside trapped electrons may lie lower. Further electrons count as the defect's if a metal within 4.2 Å of the H has a good share of them, so their trap may be a new bond beside it. Some starts at −1 moved metals or an O by 1 to 3 Å to make room for one, and how fast such a form arises is unknown. The learned potential followed up only the first round of those starts, and only where that gave a new or lower form. A formation energy has the Fermi level at the conduction edge, counts O from ½O₂ and H from ½H₂ at rest, and has Kumagai and Oba's correction for a charge's images. A level (q/q′) is the Fermi level at which those charges tie. Levels are counted from the same method's conduction edge in the perfect cell, with its atoms at rest, so a negative one is in the gap and a positive one in the band. That edge is at Γ, from a 2×2×2 mesh. Electrons that spread over more than a quarter of the atoms are the band's, and give no value. Atoms' shares and charges, lengths and harmonic wavenumbers are r²SCAN's. A free energy adds the ideal gas and three modes for each atom that comes or goes, and no other change in the film's vibrations or edges. To see whether the glass itself had relaxed, each full shell's form was undone, with any missing O put back in the best of up to 25 holes. A form one hop away wasn't, and may include such a gain. It's the end of one of the lowest few hops, and others may end lower. In, Ga and Zn count as bonded to O within 2.65, 2.35 and 2.5 Å, and to H within 2.45, 2.2 and 2.25. A bond to O is broken or made if it passes that by 0.15 Å on both sides. Coordinates are in Å from the O, the vacant site, the H or the middle of two H.", "film's_making": "The film is modelled by 8 cubic, periodic and stoichiometric cells of 168 atoms, with no surface and no hydrogen of their own. A learned potential cooled each from a melt, at 10 K/ps from 1,900 to 700 K, at no pressure. r²SCAN relaxed the cells to zero pressure, though a cube keeps a shear stress of about 1 GPa, and aged them: it put a vacancy (neutral, and +2) or a proton at each O, or a hydride beside each metal atom, relaxed, undid that and relaxed again, and kept any form that was over 0.04 eV lower with no O–O or metal–metal bond. A wider search can still find lower ones. A sputtered or ALD film isn't made so, and its structure may differ.", "known_errors": "At 34 sites r²SCAN's search was repeated with twice the effort and another seed. Of their 60 forms, 49 kept their energy within 0.05 eV. Seven came out lower, by up to 0.4 eV (about 30% of r²SCAN's gap), and four higher, by up to 0.75. Forms in five compositions were relaxed again in cells eight times as large, in r²SCAN at the lower cutoff and with no new search. Some bare vacancies then gave their electrons to the band, and fell by 0.4 to 1.5 eV (30% of r²SCAN's gap or more), so the small cell can hold forms that a film wouldn't. They were all three neutral ones whose filled level lay within 0.3 eV of the conduction edge, three of 13 from there to 0.7, and seven of nine at +1 within 0.6, but none of 13 deeper forms. With electrons kept at the defect, 39 levels moved by 0.05 eV (root mean square; 4% of that gap), and 81 formation energies by 0.06, but 20 others, in which more than five atoms move over 0.5 Å, by 0.18 (15%). At the same structures, 16 r²SCAN levels differed in VASP by 0.04 eV, and 40 formation energies by 0.07 (root mean squares; 3 and 5% of the gap). From each method's conduction edge, 29 levels lay on average 0.57 eV higher in r²SCAN than in the RPA with G₀W₀'s edge, and 0.40 higher in HSE06 (19 and 14% of G₀W₀'s gap). DD-PBE0's and HISS's differed from the RPA's by 2 and 5% of it (root mean squares), though their gaps are 17% wider. Those tests were made before starts that rearrange the film were added at −1. With about twice the starts, that form's energy then stayed within 0.05 eV at 11 of 16 sites, fell at two, by up to 0.7 eV (about half of r²SCAN's gap), and rose at three, by up to 0.5. In cells eight times as large, 20 forms with two electrons trapped beside one H were relaxed again too. Five of the nine whose filled level lay over r²SCAN's conduction edge or within 0.3 eV of it gave them to the band, but none of 11 deeper ones. With their electrons kept, their levels moved by 0.05 eV (root mean square; 3% of r²SCAN's gap). ", "lab_check": "We found no measured thermodynamic level or formation energy of this defect in an amorphous film, so those and their trends with composition are unchecked. In crystalline ZnO, r²SCAN makes H on an O site a shallow donor, as is observed. Five of hydrogen's harmonic wavenumbers in crystalline ZnO and In₂O₃ were 5.3% from measured ones in r²SCAN (root mean square, with the stretches' anharmonicity taken out), which just misses our bar of 5%. This defect's two were 8% low and 5% high. HSE06's gap of amorphous InGaZnO₄ is 21% under measured ones, and DD-PBE0's and HISS's are 8 to 9% over.", "cell": {"atoms": "In42 Ga14 Zn14 O98", "side_Å": 13.0, "film's_density_g/cm³": 6.27}, "site": "cell 3, site 71 (In2GaZn), an O that was chosen at random, apart from its cell's others", "that_O_in_the_perfect_film": {"its_metals_(and_how_many_O_each_has)": "Ga at 1.84 Å (4 O), Zn at 2.11 Å (4 O), In at 2.17 Å (6 O), In at 2.32 Å (6 O)", "Bader_charge_e": -1.31, "electron's_potential_energy_over_the_mean_at_O_eV": 0.06, "atoms_within_3.5_Å_xyz": "O 0.00 0.00 0.00; Ga -0.50 0.26 -1.75; Zn -0.95 -1.83 0.46; In 1.96 0.40 0.85; In -1.07 1.24 1.65; O -1.99 -0.69 1.72; O -2.29 0.67 -1.61; O 0.90 1.13 2.49; O -0.50 -1.45 -2.58; O -0.89 2.86 0.24; O 0.35 -3.06 -0.25; O 2.12 -1.67 1.59; O 2.91 -0.54 -1.04; O 2.23 2.23 -0.14; O 0.67 1.17 -2.88"}, "cell's_gap_eV": {"r²SCAN": 1.14, "HSE06": 2.22, "DD-PBE0": 3.01, "HISS": 3.12, "HSE06, relaxed": 2.33}, "calculated_static_permittivity_in_the_correction": 13.9, "charges": [{"charge": "+1", "starting_structures": "27", "hydrogen_is": "H on metal", "hydrogen": [{"nearest_O_Å": 2.72, "its_metals": "Ga at 1.59 Å (3 O), In at 2.17 Å (5 O)", "Bader_charge_e": -0.45}], "from_the_chosen_site_Å": 0.58, "film's_change": {"furthest_move": "Ga by 0.94 Å", "move_over_0.5_Å": "2 Ga, 2 In, 2 Zn and 3 O", "bonds_broken": "2 In–O, 2 Ga–O and 1 Zn–O", "bonds_made": "2 In–O, 2 Ga–O and 1 Zn–O"}, "atoms_within_3.5_Å_xyz": "H 0.00 0.00 0.00; Ga -0.70 0.09 -1.43; In 1.72 0.38 1.27; O 2.58 -0.60 -0.63; O -2.18 -0.58 1.59; O -0.90 2.61 0.60; O 0.39 1.01 -2.62; O -0.94 -1.60 -2.17; O -2.45 0.71 -1.37; In -1.47 1.27 2.14; Zn -1.53 -2.29 1.17; O 2.10 2.16 0.28; O 0.51 1.01 2.82; O 1.71 -1.69 1.96; O -0.12 -3.16 0.20; In 2.11 -2.66 0.15", "H's_wavenumbers_cm⁻¹": [1742, 754, 651], "formation_energy_eV": {"r²SCAN": 2.77, "HSE06": 2.6, "DD-PBE0": 2.94, "HISS": 3.0, "HSE06, relaxed": 2.65}, "of_which_the_images'_correction_in_r²SCAN_eV": 0.11, "to_add_for_a_free_energy_eV": {"note": "Those two gases can't be in equilibrium together. In H₂, water sets a far lower potential for O, which wasn't calculated."}}, {"charge": "0", "starting_structures": "7, of which 6 gave electrons to the conduction band and 1 trapped their charge elsewhere in the film", "no_form": "r²SCAN found none here, and the hybrids weren't tried."}, {"charge": "−1", "starting_structures": "100, of which 76 gave electrons to the conduction band, 4 trapped their charge elsewhere in the film and 5 went to another place or bonding", "hydrogen_is": "H on metal", "hydrogen": [{"nearest_O_Å": 2.716, "its_metals": "Ga at 1.57 Å (3 O), In at 2.24 Å (3 O)", "Bader_charge_e": -0.46}], "trapped_electrons": {"of_the_highest_filled_level": "In with 3 O has 20% (and gains 0.76 e), In with 4 O has 15% (and gains 0.49 e)", "closest_of_those_metals": "In–In at 2.75 Å, against 3.24 in the perfect film"}, "from_the_chosen_site_Å": 0.56, "film's_change": {"furthest_move": "O by 1.95 Å", "move_over_0.5_Å": "3 O and 1 In", "bonds_broken": "5 In–O and 1 Ga–O", "bonds_made": "2 In–O, 1 Ga–O and 1 Zn–O"}, "atoms_within_3.5_Å_xyz": "H 0.00 0.00 0.00; Ga -0.75 0.30 -1.35; In 1.13 0.81 1.76; Zn -1.41 -2.02 0.98; O -0.79 -1.36 -2.22; O 2.70 -0.45 -0.62; O -2.49 0.78 -1.08; O 0.31 1.31 -2.51; O 0.05 -2.90 0.19; In -1.52 1.48 2.11; O 1.74 -1.35 2.07; O 1.98 2.31 0.48; O -2.27 -0.57 2.02; In 2.21 -2.34 0.23; O -1.14 3.01 0.57", "H's_wavenumbers_cm⁻¹": [1845, 692, 588], "trapped_electrons'_Kohn–Sham_level_eV": {"r²SCAN": -0.33, "HSE06": -0.91, "DD-PBE0": -1.64, "HISS": -1.47, "HSE06, relaxed": -0.9}, "formation_energy_eV": {"r²SCAN": 5.46, "HSE06": 5.14, "DD-PBE0": 4.82, "HISS": 5.18, "HSE06, relaxed": 5.09}, "of_which_the_images'_correction_in_r²SCAN_eV": 0.07, "to_add_for_a_free_energy_eV": {"note": "Those two gases can't be in equilibrium together. In H₂, water sets a far lower potential for O, which wasn't calculated."}}], "level_(+1/−1)_from_the_conduction_edge_eV": {"r²SCAN": 1.35, "HSE06": 1.27, "DD-PBE0": 0.94, "HISS": 1.09, "HSE06, relaxed": 1.22}, "stable_charge_at_the_conduction_edge,_before_any_hop": {"r²SCAN": "+1", "HSE06": "+1", "DD-PBE0": "+1", "HISS": "+1", "HSE06, relaxed": "+1"}, "those_methods_agree_on_it": true, "formation_energy_of_this_site's_vacancy_with_no_H,_before_any_settling_elsewhere,_by_charge_eV": {"+2": {"r²SCAN": 3.24, "HSE06": 3.29, "DD-PBE0": 4.0, "HISS": 4.3, "HSE06, relaxed": 3.39}, "0": {"r²SCAN": 3.99, "HSE06": 3.76, "DD-PBE0": 3.8, "HISS": 4.25, "HSE06, relaxed": 3.73}}, "energy_of_filling_it_from_H₂,_for_each_H,_with_electrons_at_the_conduction_edge_eV": {"from charge 0 to +1": {"r²SCAN": -1.22, "HSE06": -1.16, "DD-PBE0": -0.85, "HISS": -1.25, "HSE06, relaxed": -1.08}, "from charge +2 to +1": {"r²SCAN": -0.47, "HSE06": -0.7, "DD-PBE0": -1.06, "HISS": -1.29, "HSE06, relaxed": -0.74}}, "notes": ["At charge −1, a start whose charge was trapped further off, and so doesn't count as this defect's, lay 0.4 eV lower in the search.", "At charge −1, a start in which the vacancy or its H went to another place or bonding lay 0.3 eV lower in the search.", "At charge −1, the film doesn't go back once the defect is undone, but in r²SCAN stays 0.95 eV over where it began."], "note_on_the_runs": "A run of rough relaxations has up to four, with the time of all and the steps of the longest.", "run_times": ["rough r²SCAN relaxations of a search, in our DFT code, 21 runs (168 atoms): 70 to 859 s each on 8 vCPUs (AMD EPYC, Intel Xeon).", "relaxations with a learned potential, and not DFT (168 atoms): 5 s on one shared H100.", "rough r²SCAN relaxations of a search, in our DFT code, 51 runs (168 atoms): 127 to 9,746 s each on 4 vCPUs (AMD EPYC, AMD EPYC 9755, Intel Xeon).", "r²SCAN relaxation and single point, in our DFT code, 6 runs (168 atoms): 217 to 520 s each on 8 vCPUs (AMD EPYC, AMD EPYC 9755, Intel Xeon).", "single points in HSE06, DD-PBE0, HISS, with the search for lower states, in our DFT code, 2 runs (168 atoms): 40 to 56 s each on one H100.", "HSE06 relaxation and single point, in our DFT code, 2 runs (168 atoms): 25 to 26 s each on one H100.", "single points in HSE06, DD-PBE0, HISS, with the search for lower states, in our DFT code, 2 runs (168 atoms): 46 to 48 s each on one H200.", "HSE06 relaxation and single point, in our DFT code, 2 runs (168 atoms): 20 to 31 s each on one H200.", "r²SCAN force constants by finite differences, in our DFT code, 3 runs (168 atoms): 161 to 274 s each on 8 vCPUs (AMD EPYC, AMD EPYC 9755).", "the molecule O₂ in each method, in our DFT code (2 atoms): 46 s on one H200.", "the molecule H₂ in each method, in our DFT code (2 atoms): 46 s on one H200.", "single points in r²SCAN, HSE06, DD-PBE0, HISS, with the search for lower states, in our DFT code (168 atoms): 135 s on one H200.", "single points in HSE06, with the search for lower states, in our DFT code (168 atoms): 39 s on one H200."]}